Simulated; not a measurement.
{"film": "Ni2Si", "face": "δ-Ni₂Si(100)", "precursor": "Ni(Me-amd)2", "co_reactants": ["SiH3CH3"], "abbreviations": {"HMe-amd": "N,N'-dimethylacetamidine, C4H10N2", "Me-amd": "N,N'-dimethylacetamidinate, C4H9N2"}, "about": "A calculated cycle of thermal atomic layer deposition (ALD), in growth on one face of the film itself, so it says nothing of nucleation on another material. Its values are calculated, and use a measurement only where they say so. The precursor and the process may never have been tried, and volatility wasn't calculated. * marks an adsorbed species, (g) a gas and (s) a solid. Formulas show which atoms are joined, and no multiple bonds.", "caveat": "In rev-vdW-DF2's tests of this slab with Cl, CO and an adatom, a finer k-mesh than the energies' moved an energy of adsorption by up to 0.007 eV (0.5%), a wider cell (where the site was the same) by 0.009 eV (0.7%), and more held layers by 0.07 eV (5.0%), where the percentages are of those energies' mean size. The film is taken to be this form of the crystal, though it may grow in another, or be amorphous.", "series": ["Thermal ALD on δ-Ni₂Si(100) with SiH3CH3, in which the metal's precursor changes", "Thermal ALD on δ-Ni₂Si(100) from Ni(Me-amd)2, in which the co-reactant changes", "Thermal ALD from Ni(Me-amd)2 and SiH3CH3, in which the film or its face changes"], "conditions": "Ni(Me-amd)2 at 10 Pa for 2 s, then SiH3CH3 at 100 Pa for 10 s, each followed by 5 s in vacuum.", "method": {"slab": "The slab was cut from the crystal at rev-vdW-DF2's lattice (a = 5.016, b = 3.715, c = 7.040 Å), and is 6.9 Å thick, with its lowest 44% of atoms held and Ni outermost. In rev-vdW-DF2 it had the lowest surface energy, by only 1 to 3%, of 57 endings of 9 low-index faces that aren't polar, each in its smallest cell, at chemical potentials midway between those of the film's equilibria with its two neighbouring solids.", "dft": "Plane-wave PAW DFT in our DFT code. Each adsorbed fragment and each step was calculated alone on a slab about 11 to 14 Å wide. Learned potentials proposed poses and paths, and rev-vdW-DF2 gave the structures and the adsorbates' harmonic vibrations. r²SCAN+rVV10, optB88-vdW and RPBE are single points on those. optB88-vdW is close kin to rev-vdW-DF2, so their agreement shows little. RPBE has no dispersion, and can leave a molecule unbound on those structures, which acts as a false barrier to its landing, so its kinetics means little for bulky precursors.", "network": "The steps were listed by rule: the loss of each ligand, the scissions of small fragments, chosen transfers of H and of ligands, and the ways to volatile products. A step outside that list may be faster. A metal complex or silane that any of our cycles doses is taken only in the pose in which it lands, even where a step makes it on the face. Some have a form that is lower by 0.2 to about 2 eV, so such a step can be far too slow. A larger ligand breaks down only by the one or two routes that a rough search with the learned potential PET-MAD found easiest, and takes H in one order. That choice matters: for one Ru precursor, adding other cycles' carbon fragments cut the growth 7 to 600 times, and the precursor's own deposition thousands of times.", "rates": "Harmonic transition-state theory, on the adsorbates' own modes less a saddle's lowest, with those under 50 cm⁻¹ raised to that, and ideal gases with their full entropy. There's no tunnelling, and equivalent paths count once. Diffusion and a molecule's landing in its adsorbed state are assumed to have no barrier. An atom joins or leaves a solid, with no barrier, as a bare adatom. On a flat face a lone one usually lies well above the solid, so the last ligand may leave more easily at a real step or island. A metal atom can also do so with one of the face's O, as at a kink, and in a further run with one halogen. Either can give etching, which may or may not be real. Where DFT's layers of a compound film's own elements, or of Al or Zn, gather into islands, atoms also pass straight between those and the solids, which can speed etching as well as growth, though a step's values are a lone adatom's. Other atoms first have to leave theirs.", "simulation": "Our own mean-field rate equations, with 15 sites a nm² and nothing fitted to measurements, ran from the clean face for up to 100 cycles. Residues can go on building up for thousands, so even a growth that isn't marked as still changing may later fall, or stop. By-products never return, one with a metal, Si or B but no C or H leaves no faster than its vapour pressure in that functional allows (where it isn't also a reactant, and the calculated solids and 100 Pa of O2 can make it up; RPBE's is often many powers of ten above the others', and can give false etching), and the face keeps its structure. In a cycle, residues stay on top and block the face, and a solid that their chemical potentials favour is only noted. The precursor was also run by itself, on the steps that all its cycles on this face share, and once more with its metal's carbides, nitrides, oxides and phosphides free to grow and one atomic layer of the film within reach. Any carbon of its own can also become graphite, with no barrier, in a third such run, and in no other. In those three its own O, and its N except on a nitride, are crowded as its other fragments are. No other solid has a surface of its own, so the model can miss the growth of an oxide that ends a real window. The cycles ended sooner only where they repeated exactly, or were very slow to integrate. Any others are marked as still changing if their deposit varied by over 5% plus 0.005 atoms a nm² in the last 30, unless they swing. A swing's mean can depend on the time steps. The metal and each calculated compound of the film's two elements can grow, with no barrier to nucleation or to mixing, though a bare metal atom reaches a compound only through its pure solid, and one atomic layer of the earlier film can react in each cycle, or in the whole of a reactant's run by itself. Many windows rest on that depth. Si or B that nothing takes up stays adsorbed, so its dose limits itself by assumption. Bare foreign adatoms that are under 1e-20 a site name no solid, unless the face also holds islands of them, or bare carbon chains.", "crowding": "A fragment's binding weakens as in DFT's layers of it, or of one with the same two or more atoms other than H, and steeply beyond the densest, which a small cell can make too sharp for a large ligand. Any other, and NH3, is raised by the layer's spreading pressure times its van der Waals footprint, and if it's volatile by at most its binding. Any attraction in DFT's layers is left out, unless single atoms gather into islands. A gas with a calculated vapour pressure counts as volatile above 1e-4 Pa, a sharp switch that can itself start or stop the growth. Only this cycle's own layers lend their curves, so another cycle on this face may crowd the same fragment differently. A molecule that may lie on top of the layer takes almost no room, so one that evaporates slowly can pile up past a layer. A metal complex's saddle is raised as its reactants are, and any other by the mean of its two sides. There are no hydrogen bonds between unlike species, so NH3 and H2O are hindered too much. In 5678 of our rev-vdW-DF2 calculations of a fragment or a saddle in a layer of another, made after this rule was chosen, the mean rise was 0.52 eV, and 0.80 eV by this rule, whose mean error was 0.50 eV (77% of the rises' mean size). 40% of those layers were of O, CO, Cl or F, and 75% on pure metals. A full layer can jam, since a step's products need their whole size in it, which can give a false lack of growth. Growth can be very sensitive to those sizes: making one residue 7% smaller cut one cycle's a hundredfold, and giving fragments that differ only in H their own sizes, in place of one, moved some onsets by over 200 K, in several functionals alike. The model also assumes that H crowds only H, that bare metal atoms crowd only each other, that a co-reactant's own O, N, halogen, Si, B, Al or Zn species crowd only each other (but for O beside a halide or oxide precursor), and that all the rest crowd each other. In DFT's layers those groups do crowd each other. The assumption stands in for a real layer's defects and for reactions on top of it, so the groups' amounts can add up to more than a real face holds. One further run has a single group. Where a layer was calculated in two cells, and its lone fragment binds more strongly in the wider one than in the narrower, that gain is left out, as is any smaller repulsion."}, "checks_against_measurements": ["This model missed our pass mark against published processes (70% of each outcome right, and temperatures within 50 K, better than guessing their median and 75% in order). So did an earlier version, whose cases guided its changes. It ran at its own doses, on flat faces, and is fitted to no case, but wasn't built blind to any. Growth counted, self-limited or not, at any temperature that the paper tried, unless one foreign solid stayed favoured. The figures are rev-vdW-DF2's. Its new cases are too few for a pass. Of 6 processes that grew the metal, it grew it in 3, but all of those are just old cases with one more dose. In 6 that grew an oxide or a nitride, it grew no metal, but nothing else either. For 7 precursors, its temperatures of decomposition were a mean 219 K from the published ones (42% of the absolute temperature; +162 K with its sign), or 120 K (23%; +40 K) if their carbon can become graphite, against 85 K for guessing their median. Many of the published ones are only upper bounds, and one is disputed. On the old cases, which are no test of the changes, it grew the metal in 19 of the 24 that did (RPBE in 4, and rev-vdW-DF2 in 2 if every adsorbate crowds every other), and wrongly in 3 of the 11 that didn't. It was off by 78 K (16%; +58 K) in 18 lowest reported temperatures of growth, against 47 K for guessing, and by 267 K (50%; +255 K) in 8 of decomposition, or 126 K (24%; +37 K) with graphite, against 86 K. Temperatures outside 50 to 650 °C count as those ends, and without graphite 9 of the 15 precursors didn't decompose below 650 °C. Most of the processes that grew the metal burn the ligands of Ru, Rh or Ir, and none confirms the model's growth from a chloride, or of a silicide or an aluminide.", "Against the tabulated enthalpies of 26 whole reactions of 12 precursors (halides, carbonyls and RuO₄), for each molecule of precursor, the mean absolute error was 1.57 eV (47% of the mean size) in rev-vdW-DF2, 1.59 (47%) in r²SCAN+rVV10, 1.94 (57%) in optB88-vdW and 1.76 (52%) in RPBE. Every one was too far uphill in every method, so the methods' spread doesn't show this error. VASP repeated three of them in all but RPBE, and was a further 0.05 to 0.36 eV uphill (2% to 13% of the error). In rev-vdW-DF2, 93 differences between them of over 0.3 eV (5.1 on average) were 15% off, and 95% had the right sign. So rev-vdW-DF2 missed our pass mark (0.5 eV and 15%). For 3 that burn two precursors' ligands, the mean absolute error was 5.53 eV (8.9% of the mean size) in rev-vdW-DF2, 4.46 (7.1%) in r²SCAN+rVV10, 5.67 (9.1%) in optB88-vdW and 4.88 (7.8%) in RPBE. So rev-vdW-DF2 missed our pass mark (the same).", "Against 15 barriers of small molecules on Ru, Rh, Ir and NiAl, derived from measurements (three are those of functionals that match molecular beams, one of them RPBE), the mean absolute error was 0.41 eV (46% of the mean size) in rev-vdW-DF2, 0.50 (55%) in r²SCAN+rVV10, 0.35 (39%) in optB88-vdW and 0.16 (18%) in RPBE. On average rev-vdW-DF2 put the 7 from the gas 0.56 eV (77%) too low, the 5 splittings on the surface 0.29 eV (31%) too low and the 3 recombinations 0.28 eV (22%) too high. In rev-vdW-DF2, 29 differences between them of over 0.2 eV (0.87 on average) were 58% off, and 86% had the right sign. So rev-vdW-DF2 missed our pass mark (0.2 eV and 25%, with differences under 50% off and 85% right in sign). RPBE met it. Trends between faces are barely tested. No measured case had a halogen, a precursor or a large ligand, or was on Mo or a silicide.", "Against 9 binding energies of H, O and small molecules on Ru, Rh and Ir, derived from measurements, the mean absolute error was 0.33 eV (29% of the mean size) in rev-vdW-DF2, 0.49 (43%) in r²SCAN+rVV10, 0.33 (29%) in optB88-vdW and 0.29 (25%) in RPBE. In rev-vdW-DF2, all of them were too strong. RPBE's error is mostly that of NH₃ and two alkanes, which it binds too weakly or not at all. In rev-vdW-DF2, 7 differences between them of over 0.2 eV (0.61 on average) were 25% off, and 100% had the right sign. So rev-vdW-DF2 missed our pass mark (0.2 eV and 25%, with differences under 50% off and 85% right in sign). Trends between faces are barely tested. No measured case had a halogen, a precursor or a large ligand, or was on Mo or a compound."], "this_network": {"fragments": 65, "steps": {"with a saddle": 97, "with no saddle on their lowest proposed path": 2, "with an estimated top": 1}, "layers": 16}, "how_steps_are_given": "Each functional's list is the reaction energy and the barrier (electronic, in eV), and log10 of the rate constant per second at 200, 300 and 400 °C. All are for the bare face, and count from reactants that lie apart, so crowding changes them. A rate is the constant times each reactant's coverage, and a landing's is for one site at its dose's pressure. The bonds and the prefactor are rev-vdW-DF2's, and the prefactor goes with the electronic barrier at 300 °C. The lists of fastest steps rank only scissions, chosen transfers and desorption, and not additions or most other reverse steps, which may be faster.", "cycle": {"simulation": "rev-vdW-DF2's at 50 °C", "outcome": "unlimited growth, off the film's composition", "its last cycle's balance for each Ni atom, to two figures, without traces but with side reactions, which an endless supply of gas can make huge": "Ni(Me-amd)2(g) → 0.96 Ni(s) + 2 CH3NC(CH3)NCH2(g) + H2(g)", "doubt": "For its gases to leave at 50 °C, the model's crowding has to weaken their binding: CH3NC(CH3)NCH2's by at least 1.4 eV. On a real face they may stay, or react in another way.", "route": "One closed route along that cycle's net flows, for one unit of Ni. Others run beside it, so its net reaction needn't be the balance. On balance this route takes up no SiH3CH3.", "net": {"reaction": "Ni(Me-amd)2(g) → Ni(s) + 2 CH3NC(CH3)NCH2(g) + H2(g)", "electronic energy, and free energy at 200, 300 and 400 °C with each gas at 1 bar, in eV": {"rev-vdW-DF2": [1.84, 0.12, -0.17, -0.46], "r²SCAN+rVV10": [2.14, 0.43, 0.13, -0.16], "optB88-vdW": [1.84, 0.13, -0.17, -0.46], "RPBE": [1.48, -0.24, -0.53, -0.83]}, "agreement": "The functionals disagree on the sign at 300 °C, where they differ by up to 0.66 eV, or 264% of its mean size.", "by_other_methods": {"about": "Enthalpy at 298 K, partly from measurement. The gases and the solid's free atoms are in each method, in Gaussians, with rev-vdW-DF2's vibrations. The atoms condense by their elements' measured enthalpies of sublimation (CRC Handbook, 2000), and a compound forms from its elements in rev-vdW-DF2. It has no spin–orbit coupling, whose lowering of a heavy atom would put deposition further downhill. No rate or simulation uses it. Against the tabulated enthalpies of 12 reductions of gaseous halides and oxides by H₂, the mean absolute error was 0.46 eV (20% of the mean size) in ωB97M-V, 0.55 (23%) in ωB97M(2) and 0.35 (15%) in CCSD(T). So ωB97M-V missed our pass mark (0.5 eV and 15%). On the 26 reactions by which the slabs' methods were checked, the mean absolute error was 0.72 eV (21% of the mean size) in ωB97M-V, 0.85 (25%) in ωB97M(2) and 0.32 (9.4%) in CCSD(T). On the 3 that burn ligands, the mean absolute error was 1.68 eV (2.7% of the mean size) in ωB97M-V, 1.68 (2.7%) in ωB97M(2) and 0.32 (2.1%) in CCSD(T) (on the 1 that gave a value). No scored case had Rh or Ir. The double hybrid ωB97M(2) can break down on Ni and Co complexes: it gives 4.0 eV for Ni(CO)4 → Ni + 4 CO, over twice CCSD(T)'s 1.9. No scored case had Co.", "enthalpy_at_25_°C_eV": {"CCSD(T)": 1.85, "ωB97M-V": 1.36, "ωB97M(2)": 2.3}}}, "doses": [{"dose": "Ni(Me-amd)2", "sum": "Ni(Me-amd)2(g) → Ni(s) + 2 CH3NC(CH3)NCH2(g) + H2(g)", "steps": [{"step": "Ni(Me-amd)2(g) → Ni(Me-amd)2*", "rev-vdW-DF2": [-4.35, 0.0, 3.7, 3.7, 3.7], "r²SCAN+rVV10": [-4.62, 0.0, 3.7, 3.7, 3.7], "optB88-vdW": [-4.39, 0.0, 3.7, 3.7, 3.7], "RPBE": [-1.92, 0.0, 3.7, 3.7, 3.7]}, {"step": "Ni(Me-amd)2* → Ni(Me-amd)* + Me-amd*", "note": "Its lowest proposed path had no saddle. Any further barrier is the height of a pose on that path over the lowest one.", "rev-vdW-DF2": [-0.32, 0.0, 13.0, 13.1, 13.0], "r²SCAN+rVV10": [-0.47, 0.0, 13.0, 13.1, 13.1], "optB88-vdW": [-0.27, 0.0, 13.0, 13.1, 13.1], "RPBE": [-0.55, 0.0, 13.0, 13.1, 13.1], "log10_prefactor": 13.1}, {"step": "Ni(Me-amd)* → Ni* + Me-amd*", "rev-vdW-DF2": [0.11, 0.4, 8.8, 9.5, 10.0], "r²SCAN+rVV10": [0.2, 0.48, 7.9, 8.8, 9.4], "optB88-vdW": [0.05, 0.36, 9.2, 9.8, 10.3], "RPBE": [0.02, 0.26, 10.3, 10.7, 11.1], "bonds_at_the_saddle": "Ni–N 2.76 Å", "log10_prefactor": 13.0}, {"step": "Me-amd* → CH3NC(CH3)NCH2* + H*", "times": "2", "rev-vdW-DF2": [0.19, 0.84, 5.5, 6.8, 7.8], "r²SCAN+rVV10": [0.16, 0.83, 5.7, 7.0, 7.9], "optB88-vdW": [0.27, 0.96, 4.3, 5.8, 6.9], "RPBE": [0.27, 0.94, 4.5, 6.0, 7.1], "bonds_at_the_saddle": "C–H 1.55 Å", "log10_prefactor": 14.2}, {"step": "CH3NC(CH3)NCH2* → CH3NC(CH3)NCH2(g)", "times": "2", "rev-vdW-DF2": [2.77, 2.77, -9.8, -4.9, -1.4], "r²SCAN+rVV10": [3.11, 3.11, -13.5, -7.9, -4.0], "optB88-vdW": [2.75, 2.75, -9.6, -4.7, -1.3], "RPBE": [1.47, 1.47, 4.0, 6.5, 8.3], "log10_prefactor": 19.4}, {"step": "2 H* → H2*", "rev-vdW-DF2": [-0.04, 0.4, 9.3, 10.1, 10.7], "r²SCAN+rVV10": [-0.05, 0.37, 9.7, 10.4, 10.9], "optB88-vdW": [-0.09, 0.4, 9.4, 10.2, 10.7], "RPBE": [-0.01, 0.47, 8.7, 9.6, 10.2], "bonds_at_the_saddle": "H–H 1.59 Å", "log10_prefactor": 13.7}, {"step": "H2* → H2(g)", "rev-vdW-DF2": [0.58, 0.58, 9.0, 9.9, 10.6], "r²SCAN+rVV10": [0.73, 0.73, 7.4, 8.6, 9.5], "optB88-vdW": [0.52, 0.52, 9.7, 10.5, 11.1], "RPBE": [0.37, 0.37, 11.2, 11.7, 12.1], "log10_prefactor": 15.0}, {"step": "Ni* → Ni(s)", "reaction_energy_eV": {"rev-vdW-DF2": -0.06, "r²SCAN+rVV10": -0.2, "optB88-vdW": -0.02, "RPBE": 0.08}}]}]}, "competing_reactions": {"fastest_steps_of_each_reactant_and_ligand": {"Ni(Me-amd)2*": [{"step": "Ni(Me-amd)2* → Ni(Me-amd)* + Me-amd*", "values": "as above"}, {"step": "Ni(Me-amd)2* → Ni(CH3NC(CH3)NCH2)(Me-amd)* + H*", "rev-vdW-DF2": [0.15, 0.77, 5.9, 7.1, 7.9], "r²SCAN+rVV10": [-0.01, 0.77, 5.9, 7.1, 8.0], "optB88-vdW": [0.25, 0.86, 4.9, 6.3, 7.3], "RPBE": [0.19, 0.98, 3.6, 5.2, 6.3], "bonds_at_the_saddle": "C–H 1.74 Å", "log10_prefactor": 13.9}, {"step": "Ni(Me-amd)2* + H* → Ni(Me-amd)* + HMe-amd*", "note": "Its top is the highest of several saddles.", "rev-vdW-DF2": [-0.4, 0.89, 4.0, 5.6, 6.8], "r²SCAN+rVV10": [-0.53, 0.89, 4.0, 5.6, 6.8], "optB88-vdW": [-0.36, 0.88, 4.1, 5.7, 6.8], "RPBE": [-0.63, 0.76, 5.4, 6.7, 7.7], "bonds_at_the_saddle": "Ni–N 1.96 Å, N–H 1.43 Å", "log10_prefactor": 13.5}, {"step": "Ni(Me-amd)2* → Ni(Me-amd)2(g)", "rev-vdW-DF2": [4.35, 4.35, -24.0, -16.1, -10.6], "r²SCAN+rVV10": [4.62, 4.62, -26.9, -18.5, -12.6], "optB88-vdW": [4.39, 4.39, -24.4, -16.4, -10.8], "RPBE": [1.92, 1.92, 2.0, 5.3, 7.7], "log10_prefactor": 22.2}], "SiH3CH3*": [{"step": "SiH3CH3* → SiH2CH3* + H*", "rev-vdW-DF2": [-0.46, 0.19, 11.5, 11.9, 12.1], "r²SCAN+rVV10": [-0.55, 0.22, 11.2, 11.6, 11.8], "optB88-vdW": [-0.32, 0.21, 11.3, 11.6, 11.9], "RPBE": [-0.39, 0.17, 11.7, 12.0, 12.2], "bonds_at_the_saddle": "Si–H 2.19 Å", "log10_prefactor": 13.5}, {"step": "SiH3CH3* → SiH3* + CH3*", "rev-vdW-DF2": [-0.04, 0.93, 3.2, 4.8, 6.0], "r²SCAN+rVV10": [-0.16, 0.93, 3.1, 4.8, 6.0], "optB88-vdW": [0.1, 0.99, 2.5, 4.3, 5.5], "RPBE": [0.16, 1.12, 1.2, 3.2, 4.6], "bonds_at_the_saddle": "C–Si 3.36 Å", "log10_prefactor": 13.0}, {"step": "SiH3CH3* → SiH3CH3(g)", "rev-vdW-DF2": [1.8, 1.8, -2.4, 0.9, 3.1], "r²SCAN+rVV10": [2.1, 2.1, -5.6, -1.8, 0.9], "optB88-vdW": [1.67, 1.67, -1.0, 2.0, 4.1], "RPBE": [1.05, 1.05, 5.6, 7.5, 8.7], "log10_prefactor": 16.7}], "Me-amd*": [{"step": "Me-amd* → CH3NC(CH3)NCH2* + H*", "values": "as above"}]}, "the_precursor_alone": {"about": "One dose and purge of the precursor on the clean face at 400 °C, in rev-vdW-DF2's simulation.", "gases_given_off_less_taken_up_per_nm2": {"H2(g)": 240000, "CH3NC(CH3)NCH2(g)": 210000, "Ni(Me-amd)2(g)": -130000, "HCN(g)": 110000, "C2H2(g)": 53000, "C2H4(g)": 2600, "HMe-amd(g)": 32}, "left_on_each_nm2": {"C2*": 3.9, "Ni*": 3.9}, "one_of_its_routes": "Ni(Me-amd)2(g) → Ni(s) + 2 CH3NC(CH3)NCH2(g) + H2(g)", "steps": [{"step": "Ni(Me-amd)2(g) → Ni(Me-amd)2*", "values": "as above"}, {"step": "Ni(Me-amd)2* → Ni(Me-amd)* + Me-amd*", "values": "as above"}, {"step": "Ni(Me-amd)* → Ni* + Me-amd*", "values": "as above"}, {"step": "Me-amd* → CH3NC(CH3)NCH2* + H*", "times": "2", "values": "as above"}, {"step": "CH3NC(CH3)NCH2* → CH3NC(CH3)NCH2(g)", "times": "2", "values": "as above"}, {"step": "2 H* → H2*", "values": "as above"}, {"step": "H2* → H2(g)", "values": "as above"}, {"step": "Ni* → Ni(s)", "values": "as above"}]}, "by_thermodynamics": {"about": "Each reactant's most favourable overall reaction by itself or with the film, whatever its rate, among the calculated solids and this network's gases, by rev-vdW-DF2's free energy at 300 °C.", "Ni(Me-amd)2": {"reaction": "15 Ni2Si(s) + Ni(Me-amd)2(g) → Ni31Si12(s) + Si3N4(s) + 7/2 C(s) + 9/2 CH4(g)", "electronic energy, and free energy at 200, 300 and 400 °C with each gas at 1 bar, in eV": {"rev-vdW-DF2": [-8.43, -10.27, -10.58, -10.87], "r²SCAN+rVV10": [-9.16, -11.0, -11.3, -11.6], "optB88-vdW": [-9.36, -11.19, -11.5, -11.8], "RPBE": [-7.14, -8.97, -9.28, -9.58]}, "agreement": "The functionals agree on the sign at 300 °C, where they differ by up to 2.22 eV, or 21% of its mean size."}, "SiH3CH3": {"reaction": "SiH3CH3(g) → SiC(s) + 3 H2(g)", "electronic energy, and free energy at 200, 300 and 400 °C with each gas at 1 bar, in eV": {"rev-vdW-DF2": [-0.01, -1.2, -1.38, -1.57], "r²SCAN+rVV10": [0.08, -1.11, -1.29, -1.48], "optB88-vdW": [0.03, -1.17, -1.35, -1.53], "RPBE": [0.6, -0.59, -0.77, -0.96]}, "agreement": "The functionals agree on the sign at 300 °C, where they differ by up to 0.61 eV, or 51% of its mean size."}}, "decomposition_in_the_gas": {"method": "Single points in Gaussian bases in our DFT code, on PBE0-D3(BJ) structures, for the single steps that a search with the learned potential OrbMol-v2 found likeliest. Saddles have transition-state theory's rates, and bonds that break without one a ceiling, from rejoining at every collision. The rates are for 10 Pa of the vapour in 100 Pa of N2, and are forward ones alone, so less is lost where the products rejoin. Surfaces, chains and routes of several steps aren't counted, and can be far faster. Against 5 measured rates of silanes' and aluminium alkyls' eliminations at high pressure, the rates were off by a mean factor of 18.1 in ωB97M-V, 19.8 in PBE0-D3(BJ) and 86.0 in r²SCAN-D4. As free-energy barriers, in ωB97M-V, 8 differences between them of over 0.2 eV (0.68 on average) were 29% off, and 100% had the right sign. So ωB97M-V missed our pass mark (tenfold, with differences under 50% off and 85% right in sign). No transition metal's rate was checked, nor the slowing at low pressure. These rates aren't in the simulation.", "Ni(Me-amd)2": {"fastest_at_400_°C": "Ni(Me-amd)2 → NiH(Me-amd) + CH3NC(CH3)NCH2", "doubts": ["Some of these results are doubtful; see the notes after them."], "log10 of a ceiling on the calculated channels' forward rate per second at 200, 300 and 400 °C": {"ωB97M-V": [-7.4, -2.3, 1.3], "PBE0-D3(BJ)": [-8.8, -3.4, 0.4], "r²SCAN-D4": [-7.5, -3.5, -0.3], "ωB97M(2)": [-10.5, -4.7, -1.8], "CCSD(T)": [-9.3, -5.1, -1.8]}, "notes_on_the_results": {"doubts": ["The fastest channel, Ni(Me-amd)2 → NiH(Me-amd) + CH3NC(CH3)NCH2, needs a change of spin, so its real rate may be lower by many powers of ten.", "ωB97M-V's energy of Ni(Me-amd)2 → NiH(Me-amd) + CH3NC(CH3)NCH2 is 43 kJ/mol below CCSD(T)'s 326 (both electronic), so the main value is unsure.", "The energy of Ni(Me-amd)2 → NiH(Me-amd) + CH3NC(CH3)NCH2 by ωB97M(2) lies 43 kJ/mol outside the other functionals' 283 to 305 (all electronic). Either side may be wrong."]}}, "SiH3CH3": {"fastest_at_400_°C": "SiH3CH3 → SiHCH3 + H2", "doubts": ["This molecule is one of the check's. At 915 °C and high pressure, ωB97M-V's rate for single molecules is 1.8 times too slow."], "log10 of the calculated channels' forward rate per second at 200, 300 and 400 °C": {"ωB97M-V": [-14.1, -9.2, -5.7], "PBE0-D3(BJ)": [-12.9, -8.2, -4.9], "r²SCAN-D4": [-12.6, -7.9, -4.7], "ωB97M(2)": [-15.1, -10.0, -6.4], "CCSD(T)": [-14.6, -9.5, -6.0]}}}}, "simulated_growth": {"about": "Simulated every 25 °C. Growth is the metal's atoms a nm² in the last cycle, and counts from 0.15. It's unlimited, as in chemical vapour deposition, if it's over 30 or if a dose of the precursor by itself still deposits over a quarter as much after 200 to 1,900 s of it, on the shared steps, which lack any traps or routes that this cycle's add. That deposit may then still be changing, by tenfold or more. What one reactant deposits otherwise is named at about that share, and etching is a net loss of the metal. Such rates assume an endless supply of gas. Self-limited growth needn't be saturated, since the cycle may clear the residues that stop a reactant by itself. A window is where growth is self-limited, the metal's share of the deposit is within 9 at.% of the film's, the precursor doesn't go on depositing with its residues, and no foreign solid is named. One is named only if it's favoured at the end of every dose (in unlimited growth, of the precursor's), among the elements and the incomplete set of compounds, nearly all binary, that were calculated. The face also has to hold over one atom a nm² of each of its foreign elements, even if only in whole ligands, so a solid may be favoured within a window too. Of several, the one that gains most for each of its atoms is named, though another may be more stable. Where the cycles swing, and no solid passes that test in all of them, one that passes it in over half of them is named. All four functionals put every checked deposition from a halide, a carbonyl or RuO4 too far uphill, by about half of its enthalpy's mean size, so a lack of growth, or etching, may be false even where they agree.", "doubt": "Any metal from the precursor by itself grows at this compound face's rates, though it would soon cover the face, so such growth may be false. As the precursor lands, a ligand already lets go of much of its hold on the metal, so its binding includes that, and its first barriers aren't those of the whole molecule. Whether a search finds such a form is partly chance, and can make similar precursors' binding differ by over 2 eV. The precursor's carbon has no sink in the model's main runs, so any that stays shuts the face, and limits the growth by assumption. A lack of deposition by the precursor alone, or a window's upper end, is therefore no sign that it's stable. In the other limit, if its carbon can also become graphite with no barrier, which may be too easy, the precursor alone first goes on depositing at 50 °C in rev-vdW-DF2. Only bare C atoms and chains become graphite, so any other fragments can jam the face, and delay that by over 100 K. At 125 °C in rev-vdW-DF2 the cycles don't settle, but swing, and their mean is given. Such swings need the model's uniform layer, and may not be real. In rev-vdW-DF2 at 125 to 150 °C a dose converts or removes nearly all of the main solid in the one layer within reach, so with a deeper reach it might go on. Near or below the simulated amounts of Si*, DFT's layers rebuild the face or react, so their saturation is unsure, and a real face may go on reacting.", "rev-vdW-DF2": {"outcomes": {"50 to 75 °C": "unlimited growth, off the film's composition", "100 °C": "unlimited growth, with solid C favoured", "125 to 150 °C": "unlimited growth, off the film's composition, with solid Si3N4 favoured; a dose converts or removes nearly all of the main solid within reach, so the amounts may depend on that assumed depth", "175 °C": "unlimited growth, off the film's composition, with solid Si3N4 favoured", "200 to 650 °C": "unlimited growth, off the film's composition, with solid C favoured"}, "°C": [100, 150, 200, 250, 300, 350, 400], "Ni in a cycle": [620, 38000, 160000, 150000, 140000, 140000, 130000], "Si in a cycle": [240, 75000, 310000, 300000, 290000, 280000, 270000], "Ni from the precursor alone, with no sink for its carbon": [930, 21000, 160000, 150000, 140000, 140000, 130000], "Ni from the precursor alone, if its residues can form solids, and its carbon graphite, with no barrier": [930, 38000, 160000, 150000, 140000, 140000, 130000], "where_the_layer_swings_from_cycle_to_cycle_so_that_the_last_ones'_mean_is_given": "100 to 125 °C", "C left in broken ligands by its first dose": [17, 12, 8.3, 8.5, 8.1, 7.8, 7.8]}, "r²SCAN+rVV10": {"outcomes": {"50 to 75 °C": "unlimited growth, off the film's composition", "100 to 150 °C": "unlimited growth, off the film's composition, with solid C favoured", "175 °C": "unlimited growth, with solid C favoured; a dose converts or removes nearly all of the main solid within reach, so the amounts may depend on that assumed depth", "200 to 275 °C": "unlimited growth, off the film's composition, with solid C favoured", "300 °C": "unlimited growth, with solid C favoured", "325 to 650 °C": "unlimited growth, off the film's composition, with solid C favoured"}, "°C": [100, 150, 200, 250, 300, 350, 400], "Ni in a cycle": [46, 310, 15000, 86000, 130000, 130000, 130000], "Si in a cycle": [0.24, 23, 4500, 15000, 52000, 220000, 270000], "Ni from the precursor alone, with no sink for its carbon": [56, 170, 15000, 86000, 130000, 130000, 130000], "Ni from the precursor alone, if its residues can form solids, and its carbon graphite, with no barrier": [56, 280, 15000, 86000, 130000, 130000, 130000], "still_changing_in_the_last_cycle": "100 °C", "C left in broken ligands by its first dose": [16, 12, 8.1, 8.1, 8.8, 8.9, 8.5]}, "optB88-vdW": {"outcomes": {"50 °C": "unlimited growth", "75 to 100 °C": "unlimited growth, with solid C favoured", "125 to 150 °C": "unlimited growth, off the film's composition, with solid Si3N4 favoured", "175 to 650 °C": "unlimited growth, off the film's composition, with solid C favoured"}, "°C": [100, 150, 200, 250, 300, 350, 400], "Ni in a cycle": [500, 8400, 76000, 150000, 140000, 140000, 130000], "Si in a cycle": [290, 16000, 150000, 300000, 290000, 280000, 270000], "Ni from the precursor alone, with no sink for its carbon": [500, 8400, 76000, 150000, 140000, 140000, 130000], "Ni from the precursor alone, if its residues can form solids, and its carbon graphite, with no barrier": [500, 8400, 76000, 150000, 140000, 140000, 130000], "where_the_layer_swings_from_cycle_to_cycle_so_that_the_last_ones'_mean_is_given": "125 to 150 °C", "C left in broken ligands by its first dose": [18, 11, 5.0, 5.0, 4.6, 4.5, 4.6]}, "RPBE": {"outcomes": {"50 °C": "unlimited growth, with solid C favoured", "75 to 175 °C": "unlimited growth, off the film's composition, with solid C favoured", "200 to 225 °C": "unlimited growth, off the film's composition", "250 to 275 °C": "unlimited growth, off the film's composition, with solid C favoured", "300 to 650 °C": "unlimited growth, off the film's composition"}, "°C": [100, 150, 200, 250, 300, 350, 400], "Ni in a cycle": [1900, 28000, 160000, 150000, 140000, 140000, 130000], "Si in a cycle": [1600, 22000, 160000, 150000, 150000, 140000, 140000], "Ni from the precursor alone, with no sink for its carbon": [1900, 28000, 160000, 150000, 140000, 140000, 130000], "Ni from the precursor alone, if its residues can form solids, and its carbon graphite, with no barrier": [1900, 28000, 160000, 150000, 140000, 140000, 130000], "still_changing_in_the_last_cycle": "50 °C", "C left in broken ligands by its first dose": [0.17, 0, 0, 0, 0, 0, 0]}, "rev-vdW-DF2, if every adsorbate crowds every other": {"50 to 75 °C": "no growth of Ni2Si", "100 °C": "unlimited growth", "125 °C": "unlimited growth, off the film's composition, with solid Si3N4 favoured", "150 to 200 °C": "unlimited growth, off the film's composition", "225 to 300 °C": "unlimited growth, off the film's composition, with solid C favoured", "325 °C": "unlimited growth, with solid C favoured", "350 to 425 °C": "unlimited growth, off the film's composition, with solid C favoured", "450 °C": "the equations couldn't be integrated", "475 to 625 °C": "unlimited growth, off the film's composition, with solid C favoured", "650 °C": "no growth of Ni2Si"}}, "one_simulated_cycle": {"about": "Cycle 100 of rev-vdW-DF2's simulation at 50 °C, on each nm². Only the largest amounts are given.", "doses": [{"dose": "Ni(Me-amd)2", "gases_given_off_less_taken_up": {"CH3NC(CH3)NCH2(g)": 170, "Ni(Me-amd)2(g)": -83, "H2(g)": 83, "HMe-amd(g)": 0.018}, "left_after_its_purge": {"SiCH3*": 6.4, "CH3NC(CH3)NCH2*": 4.0, "Ni*": 2.0}, "change_in_solids": {"Ni(s)": 83}}, {"dose": "SiH3CH3", "gases_given_off_less_taken_up": {"H2(g)": 1.5, "SiH3CH3(g)": -1.4, "CH4(g)": 1.4, "CH3NC(CH3)NCH2(g)": 0.033}, "left_after_its_purge": {"SiCH3*": 6.4, "CH3NC(CH3)NCH2*": 4.0, "Ni*": 2.0, "CH2NC(CH3)NC*": 0.051}, "change_in_solids": {"Ni(s)": -3.1, "Ni2Si(s)": 1.1, "Ni3Si(s)": 0.063, "Ni31Si12(s)": 0.02}}]}, "simulated_window_up_to_400_°C": {"rev-vdW-DF2": "none", "r²SCAN+rVV10": "none", "optB88-vdW": "none", "RPBE": "none", "agreement": "No functional has one.", "rev-vdW-DF2, if every adsorbate crowds every other": "none"}}